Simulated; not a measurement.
{"layers_of": "BH", "formula": "BH", "series": "Only the coverage changes.", "face": "Rh(100)", "about": "Part of a network of reactions for the thermal atomic layer deposition of Rh on itself. The slab was cut from the crystal at rev-vdW-DF2's lattice (a = 3.811 Å), and is 7.6 Å thick, with its lowest 60% of atoms held. In rev-vdW-DF2 its surface energy is 14% above that of the lowest face that was tried, (111). In rev-vdW-DF2's tests of this slab with Cl, CO and an adatom, a finer k-mesh than the energies' moved an energy of adsorption by up to 0.01 eV (0.6%), a wider cell (where the site was the same) by 0.007 eV (0.4%), and more held layers by 0.02 eV (1.1%), where the percentages are of those energies' mean size.", "method": "Plane-wave PAW DFT in our DFT code. rev-vdW-DF2 made the structures and vibrations, from starts that learned potentials proposed, and r²SCAN+rVV10, optB88-vdW and RPBE are single points on those structures. optB88-vdW is close kin to rev-vdW-DF2, so their agreement shows little. RPBE has no dispersion, so it binds large fragments too weakly, to the slab and to each other. A star marks what is adsorbed. Energies are electronic, with no zero-point energy unless they say so. PET-MAD ran with D3 dispersion. The slab is Rh80, with its lowest 48 atoms held, in a cell of 1.16 nm² by 25 Å, with a dipole correction. Its k-mesh is 2×2 shifted for structures and 3×3 for energies, which are extrapolated from a Gaussian smearing of 0.2 eV. Each energy had a search for lower electronic states. rev-vdW-DF2's also tested for a magnet, and the other methods have spin only where it found one. Each layer is the lowest that was found with every copy whole and touching the slab, and with no atom of the slab over about 1.8 Å from its site. It has to repeat with the cell, so an order that doesn't fit is missed. Copies may not come within bonding distance, of about 1.25 single bonds, except by metal, Si or B atoms, or as bare P. Nothing here tests a layer against breaking up, or against a compound of the film.", "known_errors": ["Against 9 binding energies of H, O and small molecules on Ru, Rh and Ir, derived from measurements, the mean absolute error was 0.33 eV (29% of the mean size) in rev-vdW-DF2, 0.49 (43%) in r²SCAN+rVV10, 0.33 (29%) in optB88-vdW and 0.29 (25%) in RPBE. In rev-vdW-DF2, all of them were too strong. RPBE's error is mostly that of NH₃ and two alkanes, which it binds too weakly or not at all. In rev-vdW-DF2, 7 differences between them of over 0.2 eV (0.61 on average) were 25% off, and 100% had the right sign. So rev-vdW-DF2 missed our pass mark (0.2 eV and 25%, with differences under 50% off and 85% right in sign). Trends between faces are barely tested. No measured case had a halogen, a precursor or a large ligand, or was on Mo or a compound.", "Against the 7 densest layers seen in vacuum on Ru and Rh, the mean absolute error was 0.10 of a layer (17% of the mean size) in rev-vdW-DF2, 0.14 (23%) in r²SCAN+rVV10, 0.10 (17%) in optB88-vdW and 0.08 (14%) in RPBE. Ours end where one more molecule binds by under 30 kT, partly at assumed temperatures, and Cl's and Br's were 56% and 31% too dense in rev-vdW-DF2, though slow sticking may limit the measured ones. Against 2 measured falls of binding with coverage on Ru, the mean absolute error was 0.18 eV (41% of the mean size) in rev-vdW-DF2, 0.15 (34%) in r²SCAN+rVV10, 0.18 (40%) in optB88-vdW and 0.07 (16%) in RPBE. So rev-vdW-DF2 met our pass mark (20% in the layers, and 0.2 eV and 50% in the falls). No measured case was of a large ligand, or on Mo or a compound.", "For 42 random fragments and faces, a search twice as long from another seed differed by 0.010 eV a copy on average over 216 counts (4% of their mean change with coverage), and 0.24 at worst, where no atom of the slab had moved by over 0.8 Å. Where one had, it was 0.037 eV a copy on average over 69 counts (11% of their mean change with coverage), and 0.23 at worst.", "In 54 random cases with no spin in the narrower cells, VASP's r²SCAN+rVV10 gave the changes in a copy's mean energy with coverage within 0.011 eV of this program's on average (2.4% of their mean size), and 0.05 eV at worst."], "search": "At each count the learned potential PET-MAD began 64 to 96 relaxations, of ordered and random arrangements and of changes to the lowest. Another learned potential also ranked the lowest, with short anneals. DFT relaxed up to 4 of each count, and a lower one may exist.", "reaction": "BH3(g) → BH* + H2(g)", "how_to_read": "A further copy's energy is the mean for those added since the row before. Structures have z from the clean slab's highest atom. Distances between copies leave out H. Only the last listed copy vibrates, with everything else still, and it needn't be a typical one.", "clean_face_in_rev-vdW-DF2": {"sides_Å": [[10.78, 0.0], [0.0, 10.78]], "repeats_of_its_smallest_cell": 16, "work_function_eV": 5.37, "highest_atoms_Å": "Rh 1.35 1.35 -1.82; Rh 1.35 4.04 -1.82; Rh 1.35 6.74 -1.82; Rh 1.35 9.43 -1.82; Rh 4.04 1.35 -1.82; Rh 4.04 4.04 -1.82; Rh 4.04 6.74 -1.82; Rh 4.04 9.43 -1.82; Rh 6.74 1.35 -1.82; Rh 6.74 4.04 -1.82; Rh 6.74 6.74 -1.82; Rh 6.74 9.43 -1.82; Rh 9.43 1.35 -1.82; Rh 9.43 4.04 -1.82; Rh 9.43 6.74 -1.82; Rh 9.43 9.43 -1.82; Rh 0.00 0.00 0.00; Rh 0.00 2.70 0.00; Rh 0.00 5.39 0.00; Rh 0.00 8.09 0.00; Rh 2.70 0.00 0.00; Rh 2.70 2.70 0.00; Rh 2.70 5.39 0.00; Rh 2.70 8.09 0.00; Rh 5.39 0.00 0.00; Rh 5.39 2.70 0.00; Rh 5.39 5.39 0.00; Rh 5.39 8.09 0.00; Rh 8.09 0.00 0.00; Rh 8.09 2.69 0.00; Rh 8.08 5.39 0.00; Rh 8.09 8.09 0.00"}, "layers": [{"copies": 1, "per_nm²": 0.9, "each_further_copy_eV": {"rev-vdW-DF2": -2.48, "r²SCAN+rVV10": -2.75, "optB88-vdW": -2.24, "RPBE": -2.07, "range": "0.68 eV, 29% of their mean size (0.51 eV without RPBE)", "signs": "agree"}, "in_rev-vdW-DF2": {"copies_by_their_bonds": {"B to 5 Rh; H to 1 Rh": 1}, "bonds_to_the_slab_Å": {"B–Rh": "2.04 to 2.45", "H–Rh": "1.73"}, "mean_bader_charge_e": 0.11, "work_function_eV": 5.39, "largest_move_of_a_slab_atom_Å": 0.16, "the_last_copy's_wavenumbers_cm-1": "184 303 500 535 866 1623", "structure_Å": "B 1.33 4.02 0.64; H 0.57 3.29 1.58"}}, {"copies": 3, "per_nm²": 2.6, "each_further_copy_eV": {"rev-vdW-DF2": -2.43, "r²SCAN+rVV10": -2.69, "optB88-vdW": -2.18, "RPBE": -1.99, "range": "0.70 eV, 30% of their mean size (0.51 eV without RPBE)", "signs": "agree"}, "mean_of_all_copies_eV": {"rev-vdW-DF2": -2.44, "r²SCAN+rVV10": -2.71, "optB88-vdW": -2.2, "RPBE": -2.02}, "in_rev-vdW-DF2": {"copies_by_their_bonds": {"B to 5 Rh; H to 1 Rh": 3}, "bonds_to_the_slab_Å": {"B–Rh": "2.04 to 2.58", "H–Rh": "1.73 to 1.75"}, "to_the_nearest_other_copy_Å": "5.39", "mean_bader_charge_e": 0.12, "work_function_eV": 5.41, "largest_move_of_a_slab_atom_Å": 0.15, "the_last_copy's_wavenumbers_cm-1": "208 318 490 534 888 1635", "structure_Å": "B 6.70 4.08 0.76; H 5.94 4.84 1.62; B 6.77 9.47 0.68; H 7.51 10.22 1.59; B 1.31 4.01 0.68; H 0.56 3.27 1.59"}}, {"copies": 6, "per_nm²": 5.2, "each_further_copy_eV": {"rev-vdW-DF2": -2.34, "r²SCAN+rVV10": -2.52, "optB88-vdW": -2.15, "RPBE": -1.94, "range": "0.58 eV, 26% of their mean size (0.37 eV without RPBE)", "signs": "agree"}, "mean_of_all_copies_eV": {"rev-vdW-DF2": -2.39, "r²SCAN+rVV10": -2.62, "optB88-vdW": -2.17, "RPBE": -1.98}, "in_rev-vdW-DF2": {"copies_by_their_bonds": {"B to 4 Rh; H to 1 Rh": 2, "B to 4 Rh": 2, "B to 5 Rh; H to 1 Rh": 2}, "bonds_to_the_slab_Å": {"B–Rh": "2.02 to 2.66", "H–Rh": "1.74 to 1.76"}, "to_the_nearest_other_copy_Å": "3.79 to 3.86", "mean_bader_charge_e": 0.11, "work_function_eV": 5.42, "largest_move_of_a_slab_atom_Å": 0.17, "the_last_copy_is_bonded": "B to 5 Rh; H to 1 Rh", "the_last_copy's_wavenumbers_cm-1": "266 365 464 560 907 1712", "structure_Å": "B 4.07 6.70 0.88; H 4.90 7.45 1.70; B 1.33 9.45 0.81; H 0.56 10.19 1.67; B 9.39 1.41 1.26; H 9.33 1.47 2.46; B 6.77 9.49 0.79; H 7.50 10.24 1.67; B 9.42 6.70 1.16; H 9.38 6.70 2.37; B 1.34 4.01 0.80; H 0.57 3.27 1.66"}}, {"copies": 9, "per_nm²": 7.7, "each_further_copy_eV": {"rev-vdW-DF2": -2.19, "r²SCAN+rVV10": -2.31, "optB88-vdW": -2.01, "RPBE": -1.78, "range": "0.53 eV, 26% of their mean size (0.30 eV without RPBE)", "signs": "agree"}, "mean_of_all_copies_eV": {"rev-vdW-DF2": -2.32, "r²SCAN+rVV10": -2.52, "optB88-vdW": -2.12, "RPBE": -1.92}, "in_rev-vdW-DF2": {"copies_by_their_bonds": {"B to 4 Rh": 5, "B to 4 Rh; H to 1 Rh": 3, "B to 5 Rh; H to 2 Rh": 1}, "bonds_to_the_slab_Å": {"B–Rh": "2.04 to 2.57", "H–Rh": "1.75 to 1.89"}, "to_the_nearest_other_copy_Å": "2.74 to 3.79", "mean_bader_charge_e": 0.13, "work_function_eV": 5.56, "largest_move_of_a_slab_atom_Å": 0.16, "the_last_copy_is_bonded": "B to 4 Rh", "the_last_copy's_wavenumbers_cm-1": "351 358 435 520 529 2464", "structure_Å": "B 9.36 9.43 1.22; H 9.30 9.43 2.43; B 1.36 1.31 0.72; H 1.35 0.06 1.36; B 4.10 4.09 1.24; H 4.13 4.14 2.45; B 6.70 6.77 1.15; H 6.62 6.84 2.36; B 1.36 4.05 1.29; H 1.35 4.06 2.49; B 6.71 1.33 0.81; H 5.89 2.04 1.64; B 9.35 4.07 0.92; H 8.61 4.85 1.72; B 1.37 6.82 0.83; H 0.59 7.56 1.67; B 4.10 9.39 1.19; H 4.11 9.37 2.40"}}, {"copies": 12, "per_nm²": 10.3, "each_further_copy_eV": {"rev-vdW-DF2": -1.95, "r²SCAN+rVV10": -2.02, "optB88-vdW": -1.79, "RPBE": -1.55, "range": "0.47 eV, 26% of their mean size (0.23 eV without RPBE)", "signs": "agree"}, "mean_of_all_copies_eV": {"rev-vdW-DF2": -2.23, "r²SCAN+rVV10": -2.39, "optB88-vdW": -2.03, "RPBE": -1.82}, "in_rev-vdW-DF2": {"copies_by_their_bonds": {"B to 4 Rh": 9, "B to 5 Rh; H to 2 Rh": 2, "B to 5 Rh; H to 1 Rh": 1}, "bonds_to_the_slab_Å": {"B–Rh": "2.02 to 2.63", "H–Rh": "1.75 to 1.98"}, "to_the_nearest_other_copy_Å": "2.68 to 2.80", "mean_bader_charge_e": 0.16, "work_function_eV": 5.72, "largest_move_of_a_slab_atom_Å": 0.2, "the_last_copy_is_bonded": "B to 4 Rh", "the_last_copy's_wavenumbers_cm-1": "298 371 470 642 705 2519", "structure_Å": "B 1.38 6.74 1.31; H 1.37 6.74 2.51; B 4.05 9.38 1.30; H 4.06 9.42 2.51; B 6.73 1.35 1.30; H 6.73 1.35 2.50; B 9.42 4.07 1.30; H 9.40 4.05 2.50; B 6.66 4.12 1.25; H 6.59 4.21 2.45; B 9.38 6.79 0.76; H 8.63 7.52 1.64; B 1.31 9.42 1.30; H 1.27 9.47 2.51; B 4.02 1.40 0.69; H 2.81 1.46 1.39; B 9.46 1.29 0.69; H 10.68 1.26 1.38; B 1.43 4.06 1.31; H 1.46 4.02 2.51; B 4.09 6.68 1.18; H 4.20 6.58 2.39; B 6.74 9.37 1.30; H 6.75 9.36 2.50"}}, {"copies": 16, "per_nm²": 13.8, "each_further_copy_eV": {"rev-vdW-DF2": -1.81, "r²SCAN+rVV10": -1.76, "optB88-vdW": -1.69, "RPBE": -1.4, "range": "0.41 eV, 25% of their mean size (0.12 eV without RPBE)", "signs": "agree"}, "mean_of_all_copies_eV": {"rev-vdW-DF2": -2.13, "r²SCAN+rVV10": -2.23, "optB88-vdW": -1.95, "RPBE": -1.72}, "in_rev-vdW-DF2": {"copies_by_their_bonds": {"B to 4 Rh": 16}, "bonds_to_the_slab_Å": {"B–Rh": "2.22"}, "to_the_nearest_other_copy_Å": "2.69 to 2.70", "mean_bader_charge_e": 0.18, "work_function_eV": 6.11, "largest_move_of_a_slab_atom_Å": 0.15, "the_last_copy's_wavenumbers_cm-1": "312 313 427 716 721 2535", "structure_Å": "B 9.43 1.35 1.29; H 9.43 1.35 2.49; B 6.74 9.43 1.29; H 6.74 9.43 2.49; B 9.43 9.43 1.29; H 9.43 9.43 2.49; B 4.04 6.74 1.29; H 4.04 6.74 2.49; B 6.74 6.74 1.29; H 6.74 6.74 2.49; B 9.43 6.74 1.29; H 9.43 6.74 2.49; B 1.35 4.04 1.29; H 1.35 4.04 2.49; B 4.04 4.04 1.29; H 4.04 4.04 2.49; B 6.74 4.04 1.29; H 6.74 4.04 2.49; B 9.43 4.04 1.29; H 9.43 4.04 2.49; B 1.35 1.35 1.29; H 1.35 1.35 2.49; B 4.04 1.35 1.29; H 4.04 1.35 2.49; B 6.74 1.35 1.29; H 6.74 1.35 2.49; B 1.35 9.43 1.29; H 1.35 9.43 2.49; B 4.04 9.43 1.29; H 4.04 9.43 2.49; B 1.35 6.74 1.29; H 1.35 6.74 2.49"}}, {"copies": 19, "per_nm²": 16.3, "each_further_copy_eV": {"rev-vdW-DF2": -1.36, "r²SCAN+rVV10": -1.45, "optB88-vdW": -1.11, "RPBE": -1.02, "range": "0.43 eV, 35% of their mean size (0.34 eV without RPBE)", "signs": "agree"}, "mean_of_all_copies_eV": {"rev-vdW-DF2": -2.0, "r²SCAN+rVV10": -2.11, "optB88-vdW": -1.82, "RPBE": -1.61}, "in_rev-vdW-DF2": {"copies_by_their_bonds": {"B to 4 Rh": 16, "B to 1 Rh": 3}, "bonds_to_the_slab_Å": {"B–Rh": "2.09 to 2.30"}, "to_the_nearest_other_copy_Å": "1.84 to 2.65", "contacts_of_bonding_length_between_copies": {"B–B": 6, "B–H": 6}, "mean_bader_charge_e": 0.17, "work_function_eV": 5.22, "largest_move_of_a_slab_atom_Å": 0.33, "the_last_copy_is_bonded": "B to 1 Rh", "the_last_copy's_wavenumbers_cm-1": "528 576 602 797 906 2575", "structure_Å": "B 9.41 1.34 1.32; H 9.42 1.35 2.52; B 6.77 9.45 1.37; H 6.79 9.46 2.57; B 9.40 9.45 1.33; H 9.44 9.42 2.53; B 4.16 6.63 1.17; H 4.31 6.38 2.50; B 6.75 6.72 1.34; H 6.72 6.67 2.54; B 9.43 6.78 1.14; H 9.66 6.94 2.49; B 1.29 3.83 1.36; H 1.30 3.77 2.55; B 4.10 4.05 1.15; H 4.25 4.30 2.51; B 6.75 4.02 1.31; H 6.71 4.05 2.51; B 9.34 3.90 1.34; H 9.30 3.85 2.54; B 1.34 1.34 1.30; H 1.36 1.30 2.51; B 4.05 1.34 1.32; H 4.00 1.30 2.53; B 6.76 1.35 1.34; H 6.77 1.36 2.54; B 1.38 9.53 1.14; H 1.64 9.68 2.49; B 4.02 9.52 1.16; H 3.73 9.70 2.51; B 1.20 6.76 1.17; H 0.96 6.93 2.50; B 2.70 8.89 2.31; H 2.70 8.14 3.25; B -0.09 6.13 2.31; H -0.08 5.41 3.26; B 3.47 5.36 2.31; H 2.74 5.41 3.26"}}, {"copies": 25, "per_nm²": 21.5, "each_further_copy_eV": {"rev-vdW-DF2": -0.8, "r²SCAN+rVV10": -0.84, "optB88-vdW": -0.59, "RPBE": -0.4, "range": "0.44 eV, 67% of their mean size (0.25 eV without RPBE)", "signs": "agree"}, "mean_of_all_copies_eV": {"rev-vdW-DF2": -1.72, "r²SCAN+rVV10": -1.8, "optB88-vdW": -1.52, "RPBE": -1.32}, "in_rev-vdW-DF2": {"copies_by_their_bonds": {"B to 4 Rh": 15, "B to 1 Rh": 8, "B to 3 Rh": 1, "B to 2 Rh": 1}, "bonds_to_the_slab_Å": {"B–Rh": "2.04 to 2.59"}, "to_the_nearest_other_copy_Å": "1.64 to 2.51", "contacts_of_bonding_length_between_copies": {"B–H": 13, "B–B": 19}, "mean_bader_charge_e": 0.14, "work_function_eV": 4.37, "largest_move_of_a_slab_atom_Å": 0.55, "the_last_copy_is_bonded": "B to 1 Rh", "the_last_copy's_wavenumbers_cm-1": "489 561 698 807 847 2533", "structure_Å": "B 4.01 6.52 1.36; H 4.01 6.42 2.56; B 3.92 4.04 1.09; H 3.70 3.83 2.44; B 1.41 3.93 1.26; H 1.43 3.86 2.46; B 1.29 6.70 1.16; H 1.04 6.83 2.50; B 2.61 8.80 2.36; H 2.57 8.07 3.30; B 10.75 6.10 2.28; H 10.69 5.38 3.23; B 6.66 4.09 1.15; H 6.51 4.18 2.49; B 6.68 6.83 1.58; H 6.26 6.02 2.72; B 3.87 1.43 1.18; H 3.65 1.76 2.50; B 3.91 9.43 1.25; H 3.61 9.61 2.58; B 1.43 1.42 1.28; H 1.45 1.47 2.49; B 1.42 9.48 1.14; H 1.57 9.61 2.50; B 9.54 6.82 1.11; H 9.76 6.94 2.46; B 9.48 3.99 1.12; H 9.68 3.83 2.46; B 6.73 1.37 1.28; H 6.79 1.42 2.62; B 6.83 9.70 1.81; H 6.98 10.37 3.04; B 9.59 1.49 1.27; H 9.86 1.94 2.55; B 9.54 9.27 1.06; H 9.68 9.30 2.36; B 7.23 5.27 2.41; H 8.00 5.22 3.32; B 4.47 2.78 2.29; H 5.18 2.82 3.26; B 9.51 10.59 2.10; H 9.46 10.85 3.27; B 6.05 0.33 2.61; H 5.25 0.44 3.48; B 7.55 8.17 2.33; H 8.26 8.11 3.30; B 8.92 2.79 2.34; H 8.22 2.77 3.31; B 5.90 8.24 2.34; H 5.23 8.27 3.34"}}, {"copies": 27, "per_nm²": 23.2, "each_further_copy_eV": {"rev-vdW-DF2": -0.13, "r²SCAN+rVV10": -0.1, "optB88-vdW": 0.06, "RPBE": 0.31, "range": "0.44 eV, 293% of their mean size (0.19 eV without RPBE)", "signs": "differ"}, "mean_of_all_copies_eV": {"rev-vdW-DF2": -1.6, "r²SCAN+rVV10": -1.68, "optB88-vdW": -1.41, "RPBE": -1.2}, "in_rev-vdW-DF2": {"copies_by_their_bonds": {"B to 4 Rh": 14, "B to 1 Rh": 9, "B to 3 Rh": 2, "B to 2 Rh": 2}, "bonds_to_the_slab_Å": {"B–Rh": "2.03 to 2.47"}, "to_the_nearest_other_copy_Å": "1.63 to 2.40", "contacts_of_bonding_length_between_copies": {"B–H": 14, "B–B": 24}, "mean_bader_charge_e": 0.13, "work_function_eV": 4.27, "largest_move_of_a_slab_atom_Å": 0.67, "the_last_copy_is_bonded": "B to 2 Rh", "the_last_copy's_wavenumbers_cm-1": "427 516 615 868 896 2493", "structure_Å": "B 4.03 6.66 1.25; H 3.99 6.67 2.60; B 3.99 3.90 1.09; H 3.76 3.61 2.42; B 1.33 3.84 1.29; H 1.30 3.75 2.50; B 1.52 6.50 1.74; H 2.09 6.45 3.02; B 2.80 9.14 2.56; H 2.79 8.52 3.58; B 10.67 6.21 2.28; H 10.62 5.60 3.32; B 6.69 4.03 1.17; H 6.59 4.06 2.51; B 6.61 6.67 1.58; H 6.29 5.87 2.81; B 3.94 1.39 1.09; H 3.75 1.63 2.42; B 3.95 9.52 1.21; H 3.90 9.82 2.55; B 1.45 1.44 1.27; H 1.52 1.50 2.48; B 1.57 9.85 1.43; H 1.93 10.12 2.72; B 9.48 6.78 1.05; H 9.56 6.88 2.41; B 9.52 4.00 1.12; H 9.72 3.83 2.47; B 6.78 1.34 1.22; H 6.89 1.30 2.55; B 6.78 9.49 1.63; H 7.06 10.24 2.88; B 9.63 1.48 1.26; H 9.92 1.93 2.54; B 9.46 9.29 1.00; H 9.53 9.31 2.30; B 7.27 5.17 2.45; H 8.08 5.13 3.33; B 4.58 2.64 2.26; H 5.28 2.66 3.23; B 9.45 10.60 2.05; H 9.33 10.85 3.22; B 6.15 0.22 2.49; H 5.34 0.32 3.38; B 7.51 8.03 2.30; H 8.23 7.99 3.27; B 8.97 2.77 2.34; H 8.26 2.73 3.31; B 5.88 8.10 2.35; H 5.23 8.14 3.36; B 3.04 5.79 2.50; H 3.29 5.00 3.36; B 11.46 7.95 1.94; H 11.18 8.54 2.95"}}], "denser_layers": "The search stopped at our limit of 24 copies a nm². The last rows may lie past any real saturation.", "whether_the_methods_agree_on_further_copies": {"margin_eV": 0.05, "on_each_member's_sign": {"agree": 8, "disagree": 1}, "on_each_pair's_order": {"agree": 35, "disagree": 0, "too_close_to_tell": 1}}, "run_times": ["a search for a fragment's layers with the learned potential PET-MAD (134 atoms): 3,268 s on 16 vCPUs (AMD EPYC).", "anneals by molecular dynamics, and relaxations with a learned potential, and not DFT, 9 runs (82 to 134 atoms): 106 to 128 s each on one shared H100.", "relaxations with a learned potential, and not DFT, 9 runs (82 to 134 atoms): 1 to 2 s each on one shared H100.", "rev-vdW-DF2 relaxation of a slab in our DFT code, 36 runs (80 to 134 atoms): 55 to 530 s each on 16 vCPUs (AMD EPYC, Intel Xeon).", "rev-vdW-DF2 single point on a slab in our DFT code, with a search for lower electronic states, 11 runs (80 to 134 atoms): 36 to 1,979 s each on 16 vCPUs (AMD EPYC, Intel Xeon).", "r²SCAN+rVV10 single point on a slab in our DFT code, with a search for lower electronic states, 10 runs (80 to 134 atoms): 157 to 772 s each on 16 vCPUs (AMD EPYC, Intel Xeon).", "optB88-vdW single point on a slab in our DFT code, with a search for lower electronic states, 10 runs (80 to 134 atoms): 63 to 279 s each on 16 vCPUs (AMD EPYC, Intel Xeon).", "RPBE single point on a slab in our DFT code, with a search for lower electronic states, 10 runs (80 to 134 atoms): 47 to 204 s each on 16 vCPUs (AMD EPYC, Intel Xeon).", "rev-vdW-DF2 force constants of an adsorbate by finite differences in our DFT code, 9 runs (82 to 134 atoms): 209 to 975 s each on 16 vCPUs (AMD EPYC, Intel Xeon)."]}